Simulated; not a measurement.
{"formula": "Mg2Cd3TeS4", "space_group": "I-4m2", "property": "relaxed structure and formation energy", "method": {"name": "r²SCAN+rVV10", "program": "dft", "known_error": "On compounds with a large volume per atom in our tests, it missed measured formation enthalpies by 0.06 eV per atom and volumes by 1.7% on average. Its competing phases and elements may have used any of our builds. Put on one zero, their energies agreed within 0.13 meV per atom in nine of ten, but about one magnetic run in fifty ended in another state."}, "notes": ["A learned potential took the relaxation's first steps, and DFT finished it. No distortion of lower symmetry was looked for, except any that an order of spins or orbitals brings, so the crystal may be unstable against one.", "The values with spin–orbit coupling rest on a further run, with no atom moved. All the others leave it out.", "The hull is built from a list of measured and predicted phases of these elements, in the same method. Most of those were relaxed by a learned potential and then loosely by DFT, which in a few left the potential's cell as it was.", "A label such as Cd1 counts that element's sites, in the structure's order.", "Our list of phases has no other structure of this formula, so none was compared.", "The gap in r²SCAN+rVV10 is typically 20 to 30% too narrow, by our tests."], "structure": {"cell": {"a": 4.211, "c": 28.906}, "sites": [["Mg", "4e", 0, 0, 0.4066], ["Cd", "2a", 0, 0, 0], ["Cd", "4e", 0, 0, 0.1875], ["Te", "2c", 0, 0.5, 0.25], ["S", "4f", 0, 0.5, 0.0495], ["S", "4f", 0, 0.5, 0.6375]], "relaxed_in": "r²SCAN+rVV10", "before_relaxation": {"source": "a calculated one, made by putting other elements into a structure from the Materials Project or the Crystallography Open Database and relaxing it with the learned potential PET-OMat", "space_group": "I-4m2", "cell": {"a": 4.241, "c": 29.669}, "sites": [["Mg", "4e", 0, 0, 0.4063], ["Cd", "2a", 0, 0, 0], ["Cd", "4e", 0, 0, 0.1878], ["Te", "2c", 0, 0.5, 0.25], ["S", "4f", 0, 0.5, 0.0496], ["S", "4f", 0, 0.5, 0.6377]]}}, "values": {"formation_energy_eV_per_atom": -1.046, "energy_above_hull_meV_per_atom": 51, "cohesive_energy_eV_per_atom": 3.29, "band_gap_eV": 1.34, "gap_is_direct": false, "least_direct_gap_eV": 1.47, "density_g_per_cm3": 4.16, "volume_Å3_per_atom": 25.63, "magnetic_order": "none", "formation_energy_with_spin_orbit_eV_per_atom": -1.044, "band_gap_with_spin_orbit_eV": 1.25, "least_direct_gap_with_spin_orbit_eV": 1.25, "dimensions_of_bonding": 3, "is_polar": false, "nearest_neighbours_Å": {"Mg–S": 2.46, "Cd–S": 2.55, "Cd–Te": 2.77}, "neighbours": {"Mg": "4 S at 2.46 Å [MgS₄ tetrahedron, angles 106 to 118°]", "Cd1": "4 S at 2.55 Å [CdS₄ tetrahedron]", "Cd2": "2 S at 2.55 Å and 2 Te at 2.77 Å [CdS₂Te₂ tetrahedron, angles 99 to 112°]", "Te": "4 Cd at 2.77 Å", "S1": "2 Mg at 2.46 Å and 2 Cd at 2.55 Å", "S2": "2 Mg at 2.46 Å and 2 Cd at 2.55 Å"}, "lowest_mixture_of_other_formulas": [{"formula": "CdS", "space_group": "P6_3mc", "share_of_atoms": 0.4, "formation_energy_eV_per_atom": -0.786, "structure_is_from": "the Materials Project"}, {"formula": "MgS", "space_group": "Fm-3m", "share_of_atoms": 0.4, "formation_energy_eV_per_atom": -1.699, "structure_is_from": "the Materials Project"}, {"formula": "CdTe", "space_group": "F-43m", "share_of_atoms": 0.2, "formation_energy_eV_per_atom": -0.517, "structure_is_from": "the Materials Project"}], "energy_above_that_mixture_meV_per_atom": 51}, "notes_on_the_results": {"notes": ["Through its 4 S, Mg shares corners with 4 Mg (Mg–S–Mg 118°) and 8 Cd. Through its 4 S, Cd1 shares corners with 8 Mg and 4 Cd (Cd–S–Cd 112°). Through its 2 Te and 2 S, Cd2 shares corners with 4 Mg and 8 Cd (Cd–S/Te–Cd 99 to 115°).", "The formation energy is relative to hcp Mg, hcp Cd, trigonal Te and orthorhombic S₈.", "No moments survive from a start with parallel spins.", "The band gap is indirect, from the zone-boundary point k = (0.5, 0, 0.5) to Γ. The least direct gap lies at Γ. Here k is in the reciprocal axes of the conventional cell."]}, "run_times": {"relaxation_and_ground_state": ["The learned potential PET-MAD, first guess at the structure, which DFT may not use (10 atoms): 14 s on 4 vCPUs (AMD EPYC).", "r²SCAN+rVV10 single point, 3 runs (10 atoms): from 15 s (25 k-points) to 17 s (243 k-points) on 4 vCPUs, summing to 48 s.", "r²SCAN+rVV10 relaxation (10 atoms, 49 k-points, 5 steps): 18 s on 4 vCPUs (AMD EPYC).", "r²SCAN+rVV10 single point with band energies, 2 runs (10 atoms, 49 k-points): 16 s (bands at 8 k-points) and 17 s (bands at 34 k-points) on 4 vCPUs (Intel Xeon).", "r²SCAN+rVV10+SOC single point with band energies (10 atoms, 25 k-points, bands at 8 k-points): 9 s on 16 vCPUs (AMD EPYC).", "Together these used 9.9 vCPU-minutes."]}}